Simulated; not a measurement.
{"formula": "C14H12INTe", "space_group": "P-1", "property": "orbital make-up of the electronic states", "method": {"name": "r²SCAN+rVV10, with Löwdin's projections of the states", "program": "our DFT code", "known_error": "In our tests on 61 crystals, our DFT code and VASP agreed within 0.05 eV on a centre and 1 point on a share nine times in ten, but another choice of orbitals often changes a share by 10 to 60% of itself, and typically moves a centre by 0.1 eV, or by 0.3 for an early metal's d and 0.7 for a metal's p."}, "notes": ["Our DFT code projects the states on free atoms' orbitals, made orthogonal by Löwdin's method, and our own script averages over energy, so counts and shares are approximate.", "A shell's centre is the mean energy of the middle 80% of its filled states, over all its element's atoms, and its marks are the means around their 10% and 90% points. Its count includes its share of the bonds, so a formally empty shell has one too.", "Energies are from the valence-band top, and states are counted down to −12 eV, or −17 for Te 5s. A shell may have gaps between its marks, so its centre is a mean and needn't be a level. Weight in a distant band can pull a mark far out, and the centre too.", "The shares of the highest filled and the lowest empty state are means over any states that are degenerate with them. Those within 0.3 eV can differ, since a flatter band nearby can outweigh that state.", "The rest of the states lies in shells that aren't named, such as most elements' outer s, or in no orbital, as between the atoms.", "These states are calculated without spin–orbit coupling, which would split I 5p and Te 5p.", "The remaining notes are on the crystal's structure and ground state.", "In a crystal of molecules, the gap in r²SCAN+rVV10 was typically 35 to 45% narrower than by G₀W₀ in our tests."], "caution": "Some of these results are doubtful; see the notes after them.", "structure": {"cell": {"a": 7.798, "b": 9.928, "c": 9.846, "alpha": 73.11, "beta": 76.92, "gamma": 68.65}, "sites": [["C", "2i", 0.0776, 0.2342, 0.4091], ["C", "2i", 0.1159, 0.2851, 0.2632], ["C", "2i", 0.1445, 0.03, 0.6258], ["C", "2i", 0.1736, 0.0878, 0.4752], ["C", "2i", 0.2185, 0.8975, 0.9263], ["C", "2i", 0.2262, 0.8202, 0.0682], ["C", "2i", 0.2388, 0.8212, 0.8219], ["C", "2i", 0.2574, 0.5858, 0.2631], ["C", "2i", 0.2528, 0.6678, 0.1096], ["C", "2i", 0.2497, 0.1911, 0.1814], ["C", "2i", 0.2746, 0.5935, 0.003], ["C", "2i", 0.2689, 0.6685, 0.8608], ["C", "2i", 0.3096, 0.9933, 0.3918], ["C", "2i", 0.3462, 0.0463, 0.2447], ["H", "2i", 0.0249, 0.6936, 0.5261], ["H", "2i", 0.0423, 0.3981, 0.2123], ["H", "2i", 0.0478, 0.0981, 0.6971], ["H", "2i", 0.1175, 0.5862, 0.3157], ["H", "2i", 0.2158, 0.8796, 0.148], ["H", "2i", 0.2023, 0.0152, 0.8963], ["H", "2i", 0.2799, 0.231, 0.0665], ["H", "2i", 0.2997, 0.4746, 0.0312], ["H", "2i", 0.2847, 0.6086, 0.7801], ["H", "2i", 0.343, 0.4697, 0.2715], ["H", "2i", 0.312, 0.6354, 0.3221], ["H", "2i", 0.451, 0.9755, 0.1799], ["N", "2i", 0.2393, 0.8925, 0.6758], ["Te", "2i", 0.4402, 0.7821, 0.5114], ["I", "2i", 0.2898, 0.3134, 0.7357]], "relaxed_in": "r²SCAN+rVV10", "starting_structure": "a measured one from the Crystallography Open Database"}, "values": {"filled_shells": {"C 2p": {"electrons_per_atom": 2.8, "centre_eV": -5.0, "lower_mark_eV": -9.5, "upper_mark_eV": -1.4}, "H 1s": {"electrons_per_atom": 0.7, "centre_eV": -5.88, "lower_mark_eV": -10.1, "upper_mark_eV": -3.3}, "N 2p": {"electrons_per_atom": 3.3, "centre_eV": -5.4, "lower_mark_eV": -9.6, "upper_mark_eV": -1.4}, "Te 5s": {"electrons_per_atom": 1.8, "centre_eV": -10.07, "lower_mark_eV": -12.9, "upper_mark_eV": -3.6}, "Te 5p": {"electrons_per_atom": 3.5, "centre_eV": -2.27, "lower_mark_eV": -6.0, "upper_mark_eV": -0.1}, "I 5p": {"electrons_per_atom": 5.4, "centre_eV": -1.02, "lower_mark_eV": -2.4, "upper_mark_eV": -0.5}}, "shares_within_0.3_eV_of_the_valence_band_top_percent": {"Te 5p": 50, "C 2p": 26, "I 5p": 22, "N 2p": 1, "the rest": 1}, "shares_within_0.3_eV_of_the_conduction_band_bottom_percent": {"C 2p": 71, "N 2p": 16, "Te 5p": 8, "H 1s": 1, "I 5p": 1, "the rest": 3}, "shares_of_the_highest_filled_state_percent": {"Te 5p": 48, "I 5p": 28, "C 2p": 23, "the rest": 1}, "shares_of_the_lowest_empty_state_percent": {"C 2p": 71, "N 2p": 16, "Te 5p": 7, "H 1s": 1, "the rest": 4}}, "ground_state": {"method": "r²SCAN+rVV10", "program": "our DFT code", "energy_above_hull_meV_per_atom": 196, "magnetic_order": "none"}, "notes_on_the_results": {"notes": ["What a shell has below the lowest energy that is counted, as in the 2s bands of N, O and F, is left out, so its count can be short. That limit may run through a band here, so the marks and centres of H 1s may depend on it.", "The remaining notes are on the crystal's structure and ground state.", "Its volume ends 5% smaller than in the measured structure from which it began. The calculation leaves out thermal and zero-point expansion."]}, "run_times": {"this_property": ["Our DFT code, r²SCAN+rVV10 single point with density of states (58 atoms, 36 k-points, 288-point k-mesh for the density of states): 7.3 min on 16 vCPUs (Intel Xeon)."]}}